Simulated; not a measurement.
{"formula": "W5SiB2", "space_group": "I4/mcm", "property": "optical response and colour of a metal", "method": {"name": "r²SCAN", "program": "dft", "known_error": "In our tests on 21 metals, its reflectance near 633 nm missed the measured one by 4 percentage points in the median, but by 19 to 28 in copper, TiN and AuAl₂, and in an earlier test by 38 in VN."}, "notes": ["The spectrum is that of independent particles, without local fields or spin–orbit coupling. The free electrons' damping isn't calculated, but taken as 0.1 eV. The transitions between bands are smeared by 0.1 eV, and their lifetimes, which would smooth peaks and dips, are left out.", "A reflectance is a flat surface's at normal incidence, and the colour is that of its mirror reflection in daylight. They and ε are means over polarisations. The film is free-standing and has that mean ε, and the sunlight is AM1.5G. The sphere is far smaller than the wavelength, and a value for a range is a mean over photon energy.", "The lowest plasmon is taken as the first energy at which ε₁ rises through zero with an ε₂ under 2, or under 5 if that zero is sharp."], "values": {"unscreened_plasma_energy_of_free_electrons_eV": 5.19, "least_unscreened_plasma_energy_over_polarisations_eV": 5.12, "polarisation_of_plasmon_and_onset": "none, as they are those of the mean ε", "lowest_plasmon_eV": null, "interband_onset_eV": null, "reflectance_percent": {"450 nm": 49, "550 nm": 64, "633 nm": 69, "650 nm": 70}, "permittivity_at_633_nm": {"ε1": -13, "ε2": 19}, "interband_ε2": {"0.5 eV": 155, "0.75 eV": 83, "1 eV": 49, "1.25 eV": 39, "1.5 eV": 31, "2 eV": 18, "3 eV": 12, "5 eV": 12}, "plasmonic_quality_−ε1/ε2_at_633_nm": 0.7, "colour_CIELAB": {"L*": 84, "a*": 0, "b*": 14, "C*": 14}, "sunlight_absorbed_by_an_opaque_piece_percent": 30, "daylight_through_a_10_nm_film_percent": 26, "width_of_hyperbolic_range_eV": 0.0, "absorption_of_a_small_sphere_in_water_um2_per_um3": {"400 to 700 nm": 18, "700 to 1350 nm": 3.0}, "mean_interband_ε2_from_800_to_2500_nm": 63}, "structure": {"cell": {"a": 6.052, "c": 11.012}, "sites": [["W", "4c", 0, 0, 0], ["W", "16l", 0.1617, 0.6617, 0.1405], ["Si", "4a", 0, 0, 0.25], ["B", "8h", 0.3741, 0.8741, 0]], "relaxed_in": "r²SCAN", "starting_structure": "a calculated one from the Alexandria database"}, "ground_state": {"method": "r²SCAN", "program": "dft", "energy_above_hull_meV_per_atom": 0, "magnetic_order": "none"}, "notes_on_the_results": {"notes": ["The free electrons' plasma energy is 5.19 eV (5.1 across c and 5.3 along c). The mean ε₁ first rises through zero at 2.98 eV, but with an ε₂ of 12 that is too damped to count as a plasmon. The mean ε has no plasmon up to 24 eV.", "The mean ε₂ of the transitions between bands is already over 1 at 0.3 eV, the lowest energy that is looked at, so no onset is given.", "The absorption of a small sphere of it in water has no strong, clear peak between 0.5 and 5 eV, but rises to 37 μm² per μm³ by 5 eV. The sphere's plasmon needs ε₁ near −3.5 and a small ε₂.", "From 5.57 eV to 6.26 eV, ε₁ is negative for one polarisation and positive for another, and that is the widest of several such stretches. But to count as hyperbolic it has to be larger in size than ε₂ in both, and no such range is 0.05 eV wide. Within that stretch it comes nearest at 6.10 eV, where ε is −1.0 + 11i across c and 1.2 + 12i along c."]}, "run_times": {"this_property": ["r²SCAN single point with independent-particle optics (16 atoms, 288 k-points, 144-point k-mesh for the optics, 198 bands, k·p interpolation between the k-points): 1.9 min on 4 vCPUs (AMD EPYC)."]}}